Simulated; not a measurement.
{"formula": "Sr2NiAs2", "space_group": "C2/m", "property": "electric field gradients and quadrupole couplings", "method": {"name": "r²SCAN", "program": "our DFT code", "known_error": "In our tests on 74 crystals, 83 quadrupole couplings of various elements lay typically 10% from the measured ones, and within 25% four times in five, though small ones can be far off."}, "notes": ["The gradients are for atoms at rest. Vzz is the tensor's principal value of largest size. A coupling is the size of eQVzz/h, for the isotope's tabulated quadrupole moment Q (Stone, IAEA, INDC(NDS)-0833, 2021). A site's number counts its element's sites in the structure's order.", "The gradient at Ni is less sure than the known error says. In our repeats of gradients over 0.3 × 10²¹ V/m² that passed our other checks, our DFT code's and VASP's sizes differed by over a quarter at 17 of 48 sites of Ni and 12 of 44 of Ir, against 4% of all others."], "caution": "Some of these results are doubtful; see the notes after them.", "values": {"sites": {"Sr1": {"Vzz_1e21_V_per_m2": -4.5, "asymmetry": 0.04, "isotope": "87Sr", "quadrupole_coupling_size_MHz": 33.2, "highest_NQR_line_MHz": 5.53}, "Sr2": {"Vzz_1e21_V_per_m2": -2.97, "asymmetry": 0.61, "isotope": "87Sr", "quadrupole_coupling_size_MHz": 21.9, "highest_NQR_line_MHz": 3.54}, "Ni": {"Vzz_1e21_V_per_m2": 1.91, "asymmetry": 0.99, "isotope": "61Ni", "quadrupole_coupling_size_MHz": 7.5, "highest_NQR_line_MHz": 4.32}, "As1": {"Vzz_1e21_V_per_m2": 19.8, "asymmetry": 0.08, "Vzz_axis": "at 62° to its shortest bond (to Ni)", "isotope": "75As", "quadrupole_coupling_size_MHz": 149, "highest_NQR_line_MHz": 74.5}, "As2": {"Vzz_1e21_V_per_m2": 6.87, "asymmetry": 0.58, "Vzz_axis": "along b", "isotope": "75As", "quadrupole_coupling_size_MHz": 51.7, "highest_NQR_line_MHz": 27.3}}}, "structure": {"cell": {"a": 11.469, "b": 4.086, "c": 11.033, "beta": 108.99}, "sites": [["Sr", "4i", 0.0866, 0, 0.4007], ["Sr", "4i", 0.3079, 0, 0.8641], ["Ni", "4i", 0.4268, 0, 0.1811], ["As", "4i", 0.043, 0, 0.9033], ["As", "4i", 0.3472, 0, 0.3487]], "relaxed_in": "r²SCAN", "starting_structure": "a calculated one from the Alexandria database"}, "ground_state": {"method": "r²SCAN", "program": "our DFT code", "energy_above_hull_meV_per_atom": 54, "magnetic_order": "none"}, "notes_on_the_results": {"notes": ["By Löwdin's projections, As1's p orbital along the axis of Vzz holds 1.04 electrons, and the two across it 1.37 each on average; As2's p orbital along the axis of Vzz holds 1.27 electrons, and the two across it 1.36 each on average. These counts move charge from anions to cations, so they compare only between sites with like neighbours, and to about 0.03 electron. In our tests such counts followed large changes of a gradient, but not always those of about 10%.", "At Sr1, Sr2 and Ni, a coarser mesh of k-points may change the gradient by up to a quarter, or by 0.04 × 10²¹ V/m² where it is small.", "Where the asymmetry is near 1, Vzz's sign and axis say little."]}, "run_times": {"this_property": ["Our DFT code, r²SCAN single point with electric field gradients, 2 runs (10 atoms): 24 s (864 k-points) and 54 s (1,680 k-points) on 16 vCPUs (AMD EPYC).", "Our DFT code, r²SCAN single point (10 atoms, 400 k-points): 14 s on 16 vCPUs (AMD EPYC).", "Together these used 25 vCPU-minutes."]}}